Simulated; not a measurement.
{"formula": "AgO", "space_group": "I4_1/a", "property": "effective masses", "method": {"name": "r²SCAN without spin–orbit coupling or phonons, as the bare bands' conductivity masses, averaged over each edge's carriers at 300 K", "program": "The DFT code and BoltzTraP2 26.3.1", "known_error": "We have no test on the edges of a gap that may lie between d levels, whose masses depend strongly on the functional."}, "notes": ["A carrier's mass is the harmonic mean over directions.", "The distance to the next band is the least at one k-point, among the states within 0.1 eV of the edge.", "Coordinates of k are in the reciprocal axes of the conventional cell."], "caution": "Some of these results are doubtful; see the notes after them.", "values": {"electron_mass_mₑ": 0.95, "electron_masses_by_direction_mₑ": {"in the ab plane": 3.3, "along c": 0.39}, "electron_density_of_states_mass_mₑ": 4.8, "effective_density_of_conduction_states_at_300_K_per_cm3": 2.7e+20, "conduction_bottom_at": "near k = (0.07, 0.22, 0.63)", "distance_to_the_next_conduction_band_eV": 0.32, "hole_mass_mₑ": 1.3, "hole_masses_by_direction_mₑ": {"in the ab plane": 1.2, "along c": 1.9}, "hole_density_of_states_mass_mₑ": 3.0, "effective_density_of_valence_states_at_300_K_per_cm3": 1.3e+20, "valence_top_at": "Γ", "distance_to_the_next_valence_band_eV": 0.0}, "structure": {"origin_choice": 2, "cell": {"a": 6.829, "c": 9.225}, "sites": [["Ag", "8c", 0, 0, 0], ["Ag", "8d", 0, 0, 0.5], ["O", "16f", 0.0836, 0.009, 0.2112]], "relaxed_in": "r²SCAN", "starting_structure": "a measured one from the Crystallography Open Database"}, "ground_state": {"method": "r²SCAN", "program": "dft", "energy_above_hull_meV_per_atom": 0, "magnetic_order": "none"}, "notes_on_the_results": {"notes": ["Two bands meet at the valence top.", "The gap of these bands, 0.24 eV, is well under HSE06's with spin–orbit coupling, 0.93, so their edges may be other states than the real ones, or have other shapes.", "The remaining notes are on the crystal's structure and ground state.", "In r²SCAN, a gap as narrow as this crystal's is often half the real one, or less."]}, "run_times": {"this_property": ["r²SCAN single point with band energies, 2 runs (16 atoms, 5×5×5 k-mesh): 8 s (bands at 1 k-point) and 13 s (bands at 36 k-points) on 4 vCPUs (AMD EPYC).", "r²SCAN single point with band energies, 5 runs (16 atoms, 5×5×5 k-mesh): from 11 s (bands at 264 k-points) to 22 s (bands at 320 k-points) on 16 vCPUs (AMD EPYC), summing to 70 s.", "BoltzTraP2, band interpolation and Boltzmann transport (16 atoms, 6 bands, 753 irreducible k-points): 22 s on 4 vCPUs (AMD EPYC).", "Together these used 22 vCPU-minutes."]}}